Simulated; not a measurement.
{"formula": "Ba2Pd6ZnSn", "space_group": "C2/m", "property": "orbital make-up of the electronic states", "method": {"name": "r²SCAN, with Löwdin's projections of the states", "program": "our DFT code", "known_error": "In our tests on 61 crystals, our DFT code and VASP agreed within 0.05 eV on a centre and 1 point on a share nine times in ten, but another choice of orbitals often changes a share by 10 to 60% of itself, and typically moves a centre by 0.1 eV, or by 0.3 for an early metal's d and 0.7 for a metal's p."}, "notes": ["Our DFT code projects the states on free atoms' orbitals, made orthogonal by Löwdin's method, and our own script averages over energy, so counts and shares are approximate.", "A shell's centre is the mean energy of the middle 80% of its filled states, over all its element's atoms, and its marks are the means around their 10% and 90% points. Its count includes its share of the bonds, so a formally empty shell has one too.", "In our tests against measurement (in arXiv:1505.05245 and arXiv:2007.11150), r²SCAN put the d states of Zn and Cd 1.6 to 3.2 eV too high.", "Energies are from the Fermi level, and states are counted down to −12 eV, or −17 for Ba 5p, Zn 3d, Sn 5s and Sn 5p. A shell may have gaps between its marks, so its centre is a mean and needn't be a level. Weight in a distant band can pull a mark far out, and the centre too.", "Densities of states are of both spins, and are converged to about 5%, except beside narrow peaks and in dips. Those at the Fermi level are averaged over about 0.1 eV, so beside a steep edge they take in its tail.", "The rest of the states lies in shells that aren't named, such as most elements' outer s, or in no orbital, as between the atoms. Most metals' empty p shells aren't projected on, so their neighbours' counts and shares take in part of that weight.", "The empty d shell of Ba is projected on for the shares, and not for the counts.", "The d shell of Ba is wide enough to take in part of the neighbours' states, so its weight at the Fermi level can be too high.", "These states are calculated without spin–orbit coupling, which would split Ba 5p and Sn 5p."], "values": {"filled_shells": {"Ba 5p": {"electrons_per_atom": 6.0, "centre_eV": -13.46, "lower_mark_eV": -13.6, "upper_mark_eV": -13.1}, "Pd 4d": {"electrons_per_atom": 9.5, "centre_eV": -2.59, "lower_mark_eV": -4.0, "upper_mark_eV": -1.3}, "Zn 3d": {"electrons_per_atom": 10.0, "centre_eV": -7.07, "lower_mark_eV": -7.2, "upper_mark_eV": -6.7}, "Sn 5s": {"electrons_per_atom": 1.5, "centre_eV": -7.83, "lower_mark_eV": -8.6, "upper_mark_eV": -2.6}, "Sn 5p": {"electrons_per_atom": 2.9, "centre_eV": -2.92, "lower_mark_eV": -5.1, "upper_mark_eV": -0.5}}, "states_at_the_fermi_level_per_eV_per_atom": 0.29, "mean_states_per_eV_per_atom_in_ranges_from_the_fermi_level": {"−1.5 to 0 eV": 0.68, "−0.3 to 0 eV": 0.34, "0 to 0.3 eV": 0.26, "0 to 1.5 eV": 0.39}, "shares_at_the_fermi_level_percent": {"Pd 4d": 30, "Sn 5p": 21, "Ba 5d": 13, "Sn 5s": 1, "the rest": 36}, "states_at_the_fermi_level_per_eV_per_atom_of_its_element": {"Ba 5d": 0.18, "Pd 4d": 0.14, "Zn 3d": 0.007, "Sn 5s": 0.034, "Sn 5p": 0.59}}, "structure": {"cell": {"a": 12.547, "b": 5.684, "c": 8.616, "beta": 132.14}, "sites": [["Ba", "4i", 0.2588, 0, 0.7127], ["Pd", "4i", 0.247, 0, 0.1022], ["Pd", "8j", 0.0214, 0.2422, 0.772], ["Zn", "2a", 0, 0, 0], ["Sn", "2d", 0, 0.5, 0.5]], "relaxed_in": "r²SCAN", "starting_structure": "a calculated one from the Alexandria database"}, "ground_state": {"method": "r²SCAN", "program": "our DFT code", "energy_above_hull_meV_per_atom": 64, "magnetic_order": "none"}, "notes_on_the_results": {"notes": ["Within 1.5 eV of the Fermi level the density of states, per eV and atom and averaged over about 0.1 eV, is highest (1.95) at the lower end of that range. Within 1.5 eV of the Fermi level it is lowest (0.26) at +0.15 eV."]}, "run_times": {"this_property": ["Our DFT code, r²SCAN single point with density of states, 2 runs (10 atoms, 8×8×8 k-mesh, 14×14×14 k-mesh for the density of states): 2.2 to 2.3 min each on 16 vCPUs (Intel Xeon).", "Of these, the runs added for the analysis of the shells (methods run: r²SCAN) used 37 vCPU-minutes.", "Of these, the runs added for the analysis of the Fermi level (methods run: r²SCAN) used 36 vCPU-minutes.", "A calculation may also rest on runs that weren't added for it."]}}